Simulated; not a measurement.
{"formula": "Sr2SnO4", "space_group": "P4_2/ncm", "property": "shifts of the vibrations at Γ with pressure", "method": {"name": "harmonic modes at Γ, from force constants by perturbation theory in r²SCAN, in cells with 2% less and more volume, with the shape and atoms relaxed", "program": "The DFT code, with our own scripts for the modes and their slopes", "known_error": "In our tests on 14 insulators without moments, half of 62 measured slopes, all under 10 cm⁻¹ per GPa, were met within 0.4, and nine in ten within 1.1."}, "notes": ["A Grüneisen parameter is −d ln ν/d ln V, and a slope is that times the frequency over the bulk modulus, both at zero pressure and 0 K.", "In our tests, two codes' Grüneisen parameters differed by up to 0.15 for lines above 170 cm⁻¹, and mostly by up to 0.4 for those from 90 to 150, and none under 90 was compared. For a line near 90 cm⁻¹ that pressure softens fast, they were −5.9 and −4.4.", "Polar modes are taken at their transverse frequencies.", "The values leave out spin–orbit coupling.", "The remaining notes are on the crystal's structure and ground state.", "The gap in r²SCAN is typically 20 to 30% too narrow, by our tests."], "caution": "Some of these results are doubtful; see the notes after them.", "structure": {"origin_choice": 2, "cell": {"a": 5.773, "c": 12.502}, "sites": [["Sr", "8i", 0.0116, 0.0116, 0.1468], ["Sn", "4c", 0, 0, 0.5], ["O", "4a", 0.75, 0.25, 0], ["O", "4e", 0.25, 0.25, 0.4753], ["O", "8i", 0.0364, 0.0364, 0.6628]], "relaxed_in": "r²SCAN", "starting_structure": "a calculated one from the Materials Project"}, "values": {"highest_mode_slope_cm-1_per_GPa": 11.0, "highest_mode_gruneisen_parameter": 1.77, "least_gruneisen_parameter_of_modes_from_50_cm-1": -0.7, "modes": [{"frequency_cm-1": 56, "symmetry": "Eg", "allowed_in": "Raman", "gruneisen_parameter": 4.0, "slope_cm-1_per_GPa": 1.8, "kinetic_energy_and_motion": "O 72%, Sr 28%"}, {"frequency_cm-1": 67, "symmetry": "Eu", "allowed_in": "infrared", "gruneisen_parameter": -0.3, "slope_cm-1_per_GPa": -0.1, "kinetic_energy_and_motion": "Sn 42%, Sr 41%, O 17%"}, {"frequency_cm-1": 81, "symmetry": "B1g", "allowed_in": "Raman", "gruneisen_parameter": -0.7, "slope_cm-1_per_GPa": -0.5, "kinetic_energy_and_motion": "O 95%"}, {"frequency_cm-1": 102, "symmetry": "Eg", "allowed_in": "Raman", "gruneisen_parameter": 1.9, "slope_cm-1_per_GPa": 1.6, "kinetic_energy_and_motion": "Sr 91%"}, {"frequency_cm-1": 104, "symmetry": "B1u", "allowed_in": "neither Raman nor infrared", "gruneisen_parameter": 1.7, "slope_cm-1_per_GPa": 1.5, "kinetic_energy_and_motion": "Sr 85%"}, {"frequency_cm-1": 107, "symmetry": "A1u", "allowed_in": "neither Raman nor infrared", "gruneisen_parameter": 2.0, "slope_cm-1_per_GPa": 1.8, "kinetic_energy_and_motion": "Sr 94%"}, {"frequency_cm-1": 112, "symmetry": "A2g", "allowed_in": "neither Raman nor infrared", "gruneisen_parameter": 1.5, "slope_cm-1_per_GPa": 1.4, "kinetic_energy_and_motion": "Sr 55%, O 45%"}, {"frequency_cm-1": 118, "symmetry": "B1g", "allowed_in": "Raman", "gruneisen_parameter": 2.1, "slope_cm-1_per_GPa": 2.0, "kinetic_energy_and_motion": "Sr 94%"}, {"frequency_cm-1": 120, "symmetry": "A1g", "allowed_in": "Raman", "gruneisen_parameter": 1.2, "slope_cm-1_per_GPa": 1.2, "kinetic_energy_and_motion": "Sr 90%"}, {"frequency_cm-1": 127, "symmetry": "Eg", "allowed_in": "Raman", "gruneisen_parameter": 2.0, "slope_cm-1_per_GPa": 2.1, "kinetic_energy_and_motion": "Sr 81%, O 19%"}, {"frequency_cm-1": 128, "symmetry": "B2u", "allowed_in": "neither Raman nor infrared", "gruneisen_parameter": 2.1, "slope_cm-1_per_GPa": 2.2, "kinetic_energy_and_motion": "Sr 92%"}, {"frequency_cm-1": 128, "symmetry": "Eu", "allowed_in": "infrared", "gruneisen_parameter": 1.5, "slope_cm-1_per_GPa": 1.5, "kinetic_energy_and_motion": "Sr 83%"}, {"frequency_cm-1": 129, "symmetry": "A2u", "allowed_in": "infrared", "gruneisen_parameter": 1.7, "slope_cm-1_per_GPa": 1.8, "kinetic_energy_and_motion": "Sr 88%"}, {"frequency_cm-1": 131, "symmetry": "B2g", "allowed_in": "Raman", "gruneisen_parameter": 1.2, "slope_cm-1_per_GPa": 1.3, "kinetic_energy_and_motion": "Sr 79%, O 21%"}, {"frequency_cm-1": 140, "symmetry": "Eu", "allowed_in": "infrared", "gruneisen_parameter": 1.9, "slope_cm-1_per_GPa": 2.2, "kinetic_energy_and_motion": "Sr 54%, Sn 29%, O 17%"}, {"frequency_cm-1": 144, "symmetry": "B1u", "allowed_in": "neither Raman nor infrared", "gruneisen_parameter": 2.2, "slope_cm-1_per_GPa": 2.6, "kinetic_energy_and_motion": "Sn 65%, O 20%"}, {"frequency_cm-1": 147, "symmetry": "A1g", "allowed_in": "Raman", "gruneisen_parameter": 0.4, "slope_cm-1_per_GPa": 0.5, "kinetic_energy_and_motion": "O 76%, Sr 24%"}, {"frequency_cm-1": 147, "symmetry": "Eu", "allowed_in": "infrared", "gruneisen_parameter": 2.0, "slope_cm-1_per_GPa": 2.4, "kinetic_energy_and_motion": "Sr 56%, Sn 29%, O 15%"}, {"frequency_cm-1": 167, "symmetry": "Eg", "allowed_in": "Raman", "gruneisen_parameter": 1.9, "slope_cm-1_per_GPa": 2.5, "kinetic_energy_and_motion": "Sr 98%"}, {"frequency_cm-1": 167, "symmetry": "B2g", "allowed_in": "Raman", "gruneisen_parameter": 1.3, "slope_cm-1_per_GPa": 1.8, "kinetic_energy_and_motion": "Sr 95%"}, {"frequency_cm-1": 170, "symmetry": "A2g", "allowed_in": "neither Raman nor infrared", "gruneisen_parameter": 1.24, "slope_cm-1_per_GPa": 1.7, "kinetic_energy_and_motion": "O 56%, Sr 44%"}, {"frequency_cm-1": 175, "symmetry": "B1u", "allowed_in": "neither Raman nor infrared", "gruneisen_parameter": 1.4, "slope_cm-1_per_GPa": 2.0, "kinetic_energy_and_motion": "Sr 85%"}, {"frequency_cm-1": 181, "symmetry": "A2u", "allowed_in": "infrared", "gruneisen_parameter": 2.65, "slope_cm-1_per_GPa": 3.9, "kinetic_energy_and_motion": "Sr 51%, Sn 31%, O 17%"}, {"frequency_cm-1": 201, "symmetry": "B2g", "allowed_in": "Raman", "gruneisen_parameter": 1.03, "slope_cm-1_per_GPa": 1.7, "kinetic_energy_and_motion": "O 80%, Sr 20%"}, {"frequency_cm-1": 211, "symmetry": "A1g", "allowed_in": "Raman", "gruneisen_parameter": 1.82, "slope_cm-1_per_GPa": 3.1, "kinetic_energy_and_motion": "Sr 85%"}, {"frequency_cm-1": 212, "symmetry": "Eu", "allowed_in": "infrared", "gruneisen_parameter": 0.81, "slope_cm-1_per_GPa": 1.4, "kinetic_energy_and_motion": "Sn 77%"}, {"frequency_cm-1": 218, "symmetry": "B1u", "allowed_in": "neither Raman nor infrared", "gruneisen_parameter": 1.27, "slope_cm-1_per_GPa": 2.3, "kinetic_energy_and_motion": "O 60%, Sn 34%"}, {"frequency_cm-1": 222, "symmetry": "A1u", "allowed_in": "neither Raman nor infrared", "gruneisen_parameter": 1.34, "slope_cm-1_per_GPa": 2.4, "kinetic_energy_and_motion": "O 65%, Sn 35%"}, {"frequency_cm-1": 228, "symmetry": "Eu", "allowed_in": "infrared", "gruneisen_parameter": 0.92, "slope_cm-1_per_GPa": 1.7, "kinetic_energy_and_motion": "O 94%"}, {"frequency_cm-1": 230, "symmetry": "A2u", "allowed_in": "infrared", "gruneisen_parameter": 1.25, "slope_cm-1_per_GPa": 2.4, "kinetic_energy_and_motion": "O 52%, Sn 45%"}, {"frequency_cm-1": 241, "symmetry": "Eg", "allowed_in": "Raman", "gruneisen_parameter": 0.48, "slope_cm-1_per_GPa": 0.9, "kinetic_energy_and_motion": "O 99%"}, {"frequency_cm-1": 249, "symmetry": "B2u", "allowed_in": "neither Raman nor infrared", "gruneisen_parameter": 1.56, "slope_cm-1_per_GPa": 3.2, "kinetic_energy_and_motion": "Sn 56%, O 43%"}, {"frequency_cm-1": 253, "symmetry": "Eu", "allowed_in": "infrared", "gruneisen_parameter": 0.87, "slope_cm-1_per_GPa": 1.8, "kinetic_energy_and_motion": "O 83%, Sn 16%"}, {"frequency_cm-1": 263, "symmetry": "Eg", "allowed_in": "Raman", "gruneisen_parameter": 0.5, "slope_cm-1_per_GPa": 1.1, "kinetic_energy_and_motion": "O 100%"}, {"frequency_cm-1": 264, "symmetry": "Eu", "allowed_in": "infrared", "gruneisen_parameter": 0.79, "slope_cm-1_per_GPa": 1.7, "kinetic_energy_and_motion": "O 79%, Sn 20%"}, {"frequency_cm-1": 271, "symmetry": "A2u", "allowed_in": "infrared", "gruneisen_parameter": 0.79, "slope_cm-1_per_GPa": 1.8, "kinetic_energy_and_motion": "O 83%, Sn 17%"}, {"frequency_cm-1": 274, "symmetry": "B1u", "allowed_in": "neither Raman nor infrared", "gruneisen_parameter": 0.84, "slope_cm-1_per_GPa": 1.9, "kinetic_energy_and_motion": "O 87%"}, {"frequency_cm-1": 280, "symmetry": "Eu", "allowed_in": "infrared", "gruneisen_parameter": 1.21, "slope_cm-1_per_GPa": 2.8, "kinetic_energy_and_motion": "O 79%, Sn 19%"}, {"frequency_cm-1": 333, "symmetry": "B1u", "allowed_in": "neither Raman nor infrared", "gruneisen_parameter": 0.52, "slope_cm-1_per_GPa": 1.4, "kinetic_energy_and_motion": "O 51%, Sn 44%"}, {"frequency_cm-1": 334, "symmetry": "A1u", "allowed_in": "neither Raman nor infrared", "gruneisen_parameter": 0.75, "slope_cm-1_per_GPa": 2.1, "kinetic_energy_and_motion": "Sn 60%, O 35%"}, {"frequency_cm-1": 344, "symmetry": "A2u", "allowed_in": "infrared", "gruneisen_parameter": 0.67, "slope_cm-1_per_GPa": 1.9, "kinetic_energy_and_motion": "O 59%, Sn 39%"}, {"frequency_cm-1": 346, "symmetry": "B1g", "allowed_in": "Raman", "gruneisen_parameter": 0.56, "slope_cm-1_per_GPa": 1.6, "kinetic_energy_and_motion": "O 100%"}, {"frequency_cm-1": 352, "symmetry": "B2u", "allowed_in": "neither Raman nor infrared", "gruneisen_parameter": 0.57, "slope_cm-1_per_GPa": 1.6, "kinetic_energy_and_motion": "O 53%, Sn 40%"}, {"frequency_cm-1": 358, "symmetry": "A1g", "allowed_in": "Raman", "gruneisen_parameter": 0.55, "slope_cm-1_per_GPa": 1.6, "kinetic_energy_and_motion": "O 99%"}, {"frequency_cm-1": 360, "symmetry": "A2u", "allowed_in": "infrared", "gruneisen_parameter": 0.22, "slope_cm-1_per_GPa": 0.7, "kinetic_energy_and_motion": "O 72%, Sn 22%"}, {"frequency_cm-1": 361, "symmetry": "A2g", "allowed_in": "neither Raman nor infrared", "gruneisen_parameter": 0.51, "slope_cm-1_per_GPa": 1.5, "kinetic_energy_and_motion": "O 98%"}, {"frequency_cm-1": 373, "symmetry": "B2g", "allowed_in": "Raman", "gruneisen_parameter": 0.49, "slope_cm-1_per_GPa": 1.5, "kinetic_energy_and_motion": "O 98%"}, {"frequency_cm-1": 390, "symmetry": "Eg", "allowed_in": "Raman", "gruneisen_parameter": 1.0, "slope_cm-1_per_GPa": 3.2, "kinetic_energy_and_motion": "O 100%"}, {"frequency_cm-1": 419, "symmetry": "B1u", "allowed_in": "neither Raman nor infrared", "gruneisen_parameter": 0.9, "slope_cm-1_per_GPa": 3.1, "kinetic_energy_and_motion": "O 89%"}, {"frequency_cm-1": 495, "symmetry": "Eg", "allowed_in": "Raman", "gruneisen_parameter": 1.73, "slope_cm-1_per_GPa": 7.0, "kinetic_energy_and_motion": "O 99%; stretches Sn–O"}, {"frequency_cm-1": 548, "symmetry": "Eu", "allowed_in": "infrared", "gruneisen_parameter": 1.31, "slope_cm-1_per_GPa": 5.9, "kinetic_energy_and_motion": "O 92%; stretches Sn–O"}, {"frequency_cm-1": 550, "symmetry": "A2u", "allowed_in": "infrared", "gruneisen_parameter": 1.34, "slope_cm-1_per_GPa": 6.0, "kinetic_energy_and_motion": "O 94%; stretches Sn–O"}, {"frequency_cm-1": 554, "symmetry": "Eg", "allowed_in": "Raman", "gruneisen_parameter": 2.73, "slope_cm-1_per_GPa": 12.4, "kinetic_energy_and_motion": "O 100%; stretches Sn–O"}, {"frequency_cm-1": 573, "symmetry": "A1g", "allowed_in": "Raman", "gruneisen_parameter": 1.17, "slope_cm-1_per_GPa": 5.5, "kinetic_energy_and_motion": "O 100%; stretches Sn–O"}, {"frequency_cm-1": 603, "symmetry": "B1u", "allowed_in": "neither Raman nor infrared", "gruneisen_parameter": 1.01, "slope_cm-1_per_GPa": 5.0, "kinetic_energy_and_motion": "O 87%; stretches Sn–O"}, {"frequency_cm-1": 634, "symmetry": "B2g", "allowed_in": "Raman", "gruneisen_parameter": 1.23, "slope_cm-1_per_GPa": 6.4, "kinetic_energy_and_motion": "O 96%; stretches Sn–O"}, {"frequency_cm-1": 639, "symmetry": "Eu", "allowed_in": "infrared", "gruneisen_parameter": 2.43, "slope_cm-1_per_GPa": 12.7, "kinetic_energy_and_motion": "O 95%; stretches Sn–O"}, {"frequency_cm-1": 686, "symmetry": "Eu", "allowed_in": "infrared", "gruneisen_parameter": 2.28, "slope_cm-1_per_GPa": 12.8, "kinetic_energy_and_motion": "O 95%; stretches Sn–O"}, {"frequency_cm-1": 761, "symmetry": "Eg", "allowed_in": "Raman", "gruneisen_parameter": 1.77, "slope_cm-1_per_GPa": 11.0, "kinetic_energy_and_motion": "O 100%; stretches Sn–O"}], "bulk_modulus_GPa": 122, "percent_change_of_axes_for_1_percent_of_volume": {"a": 0.38, "c": 0.24}}, "measured": ["Measured on Sr2SnO4 (I4/mmm): bulk modulus 122 GPa (powder, synchrotron XRD in a diamond anvil cell)."], "ground_state": {"method": "r²SCAN", "program": "dft", "energy_above_hull_meV_per_atom": 0, "magnetic_order": "none"}, "notes_on_the_results": {"notes": ["Those differ slightly, which adds to the error of any difference between the runs, and can by itself fail a check.", "A separate calculation of its harmonic spectrum, by frozen waves, found no imaginary mode at its own wavevectors.", "The remaining notes are on the crystal's structure and ground state.", "The crystal's relaxation began in space group Pccn with 28 atoms in the primitive cell, and ended within 0.03 Å of the higher symmetry of space group P4_2/ncm."]}, "run_times": {"this_property": ["r²SCAN relaxation in a fixed cell, 6 runs (28 atoms, 100 k-points): from 15 s (1 step) to 30 s (4 steps) on 16 vCPUs (AMD EPYC), summing to 2.2 min.", "r²SCAN DFPT Γ-point phonons with their ground state, 2 runs (28 atoms, 24 k-points): 55 to 57 s each on 16 vCPUs (AMD EPYC).", "r²SCAN DFPT Γ-point phonons with their ground state (28 atoms, 24 k-points): 9.9 min on 16 vCPUs (AMD EPYC).", "Together these used 3.7 vCPU-hours."]}}